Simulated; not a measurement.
{"formula": "Ba2SrIn", "space_group": "P4mm", "property": "magnetic moments under pressure", "method": {"name": "r²SCAN, from cells of slightly less and more volume with the shape and atoms relaxed, at 0 K", "program": "dft", "known_error": "In our tests of r²SCAN on three strongly magnetic metals, the net moment's fall with pressure was within 12% of the measured one in two of them, but three times too small in YFe₂, and in 29 crystals whose d ln m/d ln V was 1 or more, another meta-GGA found no magnetic order in half, and typically differed by a factor of two in the rest."}, "caution": "The crystal's structure or ground state is in some doubt; see the notes after the results.", "structure": {"cell": {"a": 4.172, "c": 11.472}, "sites": [["Ba", "1a", 0, 0, 0], ["Ba", "1b", 0.5, 0.5, 0.3355], ["Sr", "1a", 0, 0, 0.6457], ["In", "1b", 0.5, 0.5, 0.8088]], "relaxed_in": "r²SCAN", "starting_structure": "a calculated one from the Alexandria database"}, "values": {"log_moment_slope_with_log_volume": -0.03, "hydrostatic_bulk_modulus_GPa": 14.5}, "ground_state": {"method": "r²SCAN", "program": "dft", "energy_above_hull_meV_per_atom": 49, "magnetic_order": "antiferromagnetic"}, "notes_on_the_results": {"notes": ["With 2% less and more volume (steps of 0.02 in ln V), and the shape and atoms relaxed, in the same magnetic order, the pressure changes by +0.30 and −0.28 GPa, which is a bulk modulus of 14.5 GPa. Each 1% of volume changes a by 0.34% and c by 0.32%.", "The integral of the spin density's size, which is 0.38 μB per atom, changes by +0.03% when squeezed and by −0.09% when stretched, so d ln m/d ln V is −0.03.", "The remaining notes are on the crystal's structure and ground state.", "Only some starts reach its moments, and DFT often gives such a metal moments that the real one lacks, so this one's may not be real.", "Against the structure on which the magnetic orders were first compared, the lowest one's relaxation strains the crystal by up to 2.8%."]}, "run_times": {"this_property": ["r²SCAN relaxation in a fixed cell, 5 runs (8 atoms, 288 k-points, spin-polarised): from 31 s (1 step) to 62 s (3 steps) on 16 vCPUs (Intel Xeon), summing to 3.7 min."]}}